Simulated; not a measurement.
{"film": "amorphous InGaZnO₄ (cooled at 3 K/ps)", "defect": "one added H", "method": "Plane-wave PAW DFT in VASP 6.6.1, with the potentials In_d, Ga_d_GW, Zn, O and H, at 450 eV, in a periodic amorphous cell of about 72 metal atoms, made self-consistent at the one k-point (¼, ¼, ¼). Each run begins with a rough one in PBEsol, which in a charged cell gives a BRMIX warning, as it starts from neutral atoms. Every run is a single point at a structure that r²SCAN relaxed in our DFT code, in a cell that a learned potential had quenched. A defect's structure is a minimum from a search about one site. It needn't be the lowest there, nor its charge the stable one. The cell has one defect for about 100 O, and a uniform background cancels any charge. Its O are matched to the perfect film's by the least movement, which also names any vacant site, and a distance from the defect is from the nearest of that site and its H. r²SCAN and LAK are meta-GGAs, and HSE06 is a screened hybrid. A quadrupole coupling, as NMR sees it, is C_Q = eQV_zz/h, where V_zz is the largest principal value in size of the electric field gradient at the nucleus, with the atoms at rest and no spin. η is that tensor's asymmetry, from 0 to 1, and near 1 the sign of C_Q means little. Q is 2.85783 for ²H, −25.58 for ¹⁷O, 772 for ¹¹⁵In, 107 for ⁷¹Ga and 122 for ⁶⁷Zn, in mb (Pyykkö, Mol. Phys. 116, 1328, 2018), the last good to 8%. The cores are frozen, so their polarisation is left out. The atoms described are any H, any hydroxyl's O, the nearest metal to any H on metal and, where electrons are trapped, the nearby metal or pair of metals whose spheres gain most s electrons in r²SCAN. Beside an H, those must also match the metals that hold the electrons in our DFT code. If that leaves no O or no metal, the most changed one is added, which is that within 4 Å whose 1s level the defect moves most, up or down. In, Ga and Zn count as bonded to O within 2.65, 2.35 and 2.5 Å, and to H within 2.45, 2.2 and 2.25, and H to O within 1.3.", "film's_making": "The film is modelled by 8 cubic, periodic and stoichiometric cells of 168 atoms, with no surface and no hydrogen of their own. A learned potential cooled each from a melt, at 3 K/ps from 1,900 to 700 K, at no pressure. r²SCAN relaxed the cells to zero pressure, though a cube keeps a shear stress of about 1 GPa, and aged them: it put a vacancy (neutral, and +2) or a proton at each O, or a hydride beside each metal atom, relaxed, undid that and relaxed again, and kept any form that was over 0.04 eV lower with no O–O or metal–metal bond. A wider search can still find lower ones. A sputtered or ALD film isn't made so, and its structure may differ.", "known_errors": "Against PySCF's r²SCAN with all electrons in 11 small molecules, the gradients at In, Ga and Zn were on average 10 to 12% too small with the usual potentials, and 2 to 4% with semicore ones, which free the next s and p shells. With either they were about 4% too small at O, and 3% too large at H. In four cells of amorphous InGaZnO₄, semicore potentials raised In's by 10%, Ga's by 9% and Zn's by 4%. No value here is corrected for that. In five defects' cells with the usual potentials, a cutoff of 600 eV or four k-points moved an element's in r²SCAN by under 1% on average. No larger cell was tried, and no second code has repeated a film.", "lab_check": "Against seven measured couplings of Zn, Ga and O in crystalline oxides and hydroxides, r²SCAN's median miss was 20%, which misses our bar of 15%, LAK's 20% and HSE06's 18%. r²SCAN's were 20 to 26% too small at three Ga, 43% at the one Zn, and up to 17% too large at three O. With semicore potentials, which we tried afterwards, its median miss was 18%. We found none at In or H, or in a film.", "series": "Quadrupole couplings: added H atoms in amorphous InGaZnO₄ (cooled at 3 K/ps)", "cell": {"name": "cell 2, site 154", "atoms_with_no_defect": "In24 Ga24 Zn24 O96", "side_Å": 12.95, "film's_density_g/cm³": 5.88}, "charge": "−1", "hydrogen_is": "H on metal", "atoms_within_4_Å_of_the_defect_or_described_below,_by_their_numbers_in_this_cell,_xyz_in_Å": "H 168: 0.00 0.00 0.00; In 4: -1.23 -1.29 -0.35; O 165: -1.06 2.33 -0.21; Ga 33: 0.17 -1.03 2.51; O 112: -0.67 -2.27 1.40; O 153: -0.98 -0.73 -2.47; O 154: 1.62 -1.70 -1.45; O 119: -0.18 0.82 2.73; Zn 69: -1.01 1.65 -2.12; Ga 31: 0.84 -0.59 -2.69; In 7: 0.61 2.33 1.59; O 160: -2.83 -0.36 0.58; O 141: 1.94 -0.98 1.95; O 91: 0.98 1.27 -2.55; Zn 51: -2.54 1.52 0.67; O 131: 3.02 0.94 -0.46; In 16: 3.04 -1.12 0.11; Ga 34: 2.01 2.21 -1.28; O 136: 1.52 3.33 0.04; O 105: -2.35 -2.94 -1.16", "about_this_form": ["This form came from a search for H on metal, which usually isn't the lowest at this charge: in r²SCAN a hydroxyl beside a metal–metal bond is often lower.", "The film doesn't go back once this defect is undone, so its changes include a lasting rearrangement."], "nuclei": [{"nucleus": "²H of atom 168", "is": "an H on metal", "neighbours_(and_how_many_O_each_metal_has)": "In at 1.82 Å (4 O); nearest O at 2.57 and 2.75 Å", "C_Q_MHz": {"r²SCAN": 0.044, "LAK": 0.045, "HSE06": 0.045}, "η": {"r²SCAN": 0.15, "LAK": 0.15, "HSE06": 0.15}}, {"nucleus": "¹⁷O of atom 160", "is": "the most changed O within 4 Å", "neighbours_(and_how_many_O_each_metal_has)": "Ga at 1.81 Å (4 O), Zn at 1.90 Å (4 O), In at 2.08 Å (4 O)", "from_the_defect_Å": 2.91, "in_the_perfect_film": "Ga at 1.79 Å (4 O), Zn at 1.94 Å (4 O), In at 2.05 Å (5 O)", "moved_from_there_Å": 0.16, "in_the_perfect_film_in_r²SCAN": {"C_Q_MHz": 4.48, "η": 0.59}, "C_Q_MHz": {"r²SCAN": 4.81, "LAK": 4.38, "HSE06": 5.06}, "η": {"r²SCAN": 0.69, "LAK": 0.74, "HSE06": 0.65}}, {"nucleus": "¹¹⁵In of atom 4", "is": "the nearest metal to an H on metal", "neighbours": "O at 2.08, 2.08, 2.15 and 2.20 Å; H at 1.82 Å; nearest metal In at 3.17 Å", "from_the_defect_Å": 1.82, "in_the_perfect_film": "O at 2.05, 2.05, 2.13, 2.18 and 2.33 Å; nearest metal Zn at 3.06 Å", "moved_from_there_Å": 0.21, "in_the_perfect_film_in_r²SCAN": {"C_Q_MHz": -183, "η": 0.85}, "C_Q_MHz": {"r²SCAN": 223, "LAK": 222, "HSE06": 236}, "η": {"r²SCAN": 0.85, "LAK": 0.87, "HSE06": 0.85}}], "other_atoms_within_4_Å": {"columns": "the atom (and its neighbours), its distance from the defect in Å, C_Q in MHz in the perfect film in r²SCAN, the same here in r²SCAN, LAK and HSE06, and η here in r²SCAN", "rows": ["O 165 (InZn3, was InZn2) 2.57 1.54 -1.71 -1.72 -1.75 0.78", "Ga 33 (4 O) 2.72 33.3 31.3 31.5 32.0 0.12", "O 112 (In2Ga) 2.75 5.97 4.63 4.27 4.86 0.38", "O 153 (In2GaZn) 2.76 2.74 -2.49 -2.39 -2.57 0.83", "O 154 (InGa2) 2.76 4.67 4.99 4.67 5.22 0.43", "O 119 (In2Ga) 2.86 4.73 5.12 4.76 5.36 0.52", "Zn 69 (5 O) 2.87 -26.0 -17.9 -18.2 -18.6 0.91", "Ga 31 (4 O) 2.87 10.3 10.9 10.8 11.2 0.59", "In 7 (5 O, was 4 O) 2.88 -408 -324 -323 -344 0.79", "O 141 (In2Ga2, was In2Ga) 2.92 -3.81 -3.71 -3.56 -3.84 0.54", "O 91 (Ga2Zn2) 3.01 -2.96 -2.86 -2.70 -3.00 0.63", "Zn 51 (4 O) 3.04 -20.0 21.2 21.7 21.9 0.66", "O 131 (In2Ga) 3.20 5.30 5.39 5.01 5.63 0.54", "In 16 (6 O) 3.24 225 218 217 228 0.54", "Ga 34 (4 O) 3.25 27.4 27.6 27.6 28.4 0.23", "O 136 (InGaZn) 3.66 5.86 5.73 5.47 5.88 0.34", "O 105 (In3) 3.94 5.25 5.38 4.90 5.67 0.50"]}, "run_times": ["r²SCAN ground state, with core levels and field gradients, in VASP, 2 runs (168 to 169 atoms): 535 to 777 s each on 16 vCPUs (AMD EPYC, Intel Xeon).", "LAK ground state, with core levels and field gradients, in VASP (169 atoms): 1,044 s on 16 vCPUs (AMD EPYC).", "HSE06 ground state, with core levels and field gradients, in VASP (169 atoms): 3,139 s on 16 vCPUs (AMD EPYC)."]}